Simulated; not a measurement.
{"film": "amorphous In–Ga–Zn oxide (In:Ga:Zn = 2:3:1)", "defect": "one added H", "method": "Plane-wave PAW DFT in VASP 6.6.1, with the potentials In_d, Ga_d_GW, Zn, O and H, at 450 eV, in a periodic amorphous cell of about 72 metal atoms, made self-consistent at the one k-point (¼, ¼, ¼). Each run begins with a rough one in PBEsol, which in a charged cell gives a BRMIX warning, as it starts from neutral atoms. Every run is a single point at a structure that r²SCAN relaxed in our DFT code, in a cell that a learned potential had quenched. A defect's structure is a minimum from a search about one site. It needn't be the lowest there, nor its charge the stable one. The cell has one defect for about 100 O, and a uniform background cancels any charge. Its O are matched to the perfect film's by the least movement, which also names any vacant site, and a distance from the defect is from the nearest of that site and its H. r²SCAN and LAK are meta-GGAs, and HSE06 is a screened hybrid. A quadrupole coupling, as NMR sees it, is C_Q = eQV_zz/h, where V_zz is the largest principal value in size of the electric field gradient at the nucleus, with the atoms at rest and no spin. η is that tensor's asymmetry, from 0 to 1, and near 1 the sign of C_Q means little. Q is 2.85783 for ²H, −25.58 for ¹⁷O, 772 for ¹¹⁵In, 107 for ⁷¹Ga and 122 for ⁶⁷Zn, in mb (Pyykkö, Mol. Phys. 116, 1328, 2018), the last good to 8%. The cores are frozen, so their polarisation is left out. The atoms described are any H, any hydroxyl's O, the nearest metal to any H on metal and, where electrons are trapped, the nearby metal or pair of metals whose spheres gain most s electrons in r²SCAN. Beside an H, those must also match the metals that hold the electrons in our DFT code. If that leaves no O or no metal, the most changed one is added, which is that within 4 Å whose 1s level the defect moves most, up or down. In, Ga and Zn count as bonded to O within 2.65, 2.35 and 2.5 Å, and to H within 2.45, 2.2 and 2.25, and H to O within 1.3.", "film's_making": "The film is modelled by 8 cubic, periodic and stoichiometric cells of 174 atoms, with no surface and no hydrogen of their own. A learned potential cooled each from a melt, at 10 K/ps from 1,900 to 700 K, at no pressure. r²SCAN relaxed the cells to zero pressure, though a cube keeps a shear stress of about 1 GPa, and aged them: it put a vacancy (neutral, and +2) or a proton at each O, or a hydride beside each metal atom, relaxed, undid that and relaxed again, and kept any form that was over 0.04 eV lower with no O–O or metal–metal bond. A wider search can still find lower ones. A sputtered or ALD film isn't made so, and its structure may differ.", "known_errors": "Against PySCF's r²SCAN with all electrons in 11 small molecules, the gradients at In, Ga and Zn were on average 10 to 12% too small with the usual potentials, and 2 to 4% with semicore ones, which free the next s and p shells. With either they were about 4% too small at O, and 3% too large at H. In four cells of amorphous InGaZnO₄, semicore potentials raised In's by 10%, Ga's by 9% and Zn's by 4%. No value here is corrected for that. In five defects' cells with the usual potentials, a cutoff of 600 eV or four k-points moved an element's in r²SCAN by under 1% on average. No larger cell was tried, and no second code has repeated a film.", "lab_check": "Against seven measured couplings of Zn, Ga and O in crystalline oxides and hydroxides, r²SCAN's median miss was 20%, which misses our bar of 15%, LAK's 20% and HSE06's 18%. r²SCAN's were 20 to 26% too small at three Ga, 43% at the one Zn, and up to 17% too large at three O. With semicore potentials, which we tried afterwards, its median miss was 18%. We found none at In or H, or in a film.", "series": "Quadrupole couplings: added H atoms in amorphous In–Ga–Zn oxide (In:Ga:Zn = 2:3:1)", "cell": {"name": "cell 3, site 137", "atoms_with_no_defect": "In24 Ga36 Zn12 O102", "side_Å": 12.95, "film's_density_g/cm³": 5.81}, "charge": "−1", "hydrogen_is": "H on metal", "atoms_within_4_Å_of_the_defect_or_described_below,_by_their_numbers_in_this_cell,_xyz_in_Å": "H 174: 0.00 0.00 0.00; Zn 65: -1.50 0.44 0.33; Zn 61: 1.05 1.36 -0.46; In 11: 0.72 -2.04 1.37; O 130: 2.15 -1.69 -0.15; O 113: 0.95 -0.42 2.58; O 125: 1.91 0.43 -2.05; O 73: 1.12 2.25 1.49; O 168: -0.94 0.38 -2.85; O 117: -2.12 2.22 -0.07; Ga 55: 0.22 1.33 2.78; O 128: -1.59 1.09 2.41; O 137: -3.02 -0.78 0.24; O 77: 0.33 2.83 -1.64; O 122: -1.26 -2.78 1.36; Ga 53: -0.55 -1.40 -3.04; O 132: -1.55 -2.49 -1.97; Ga 39: 2.55 -1.49 -2.01; O 120: 2.87 2.39 -0.35; Zn 63: 3.74 -0.66 0.34; Ga 38: -1.50 3.16 -1.52; In 20: 0.75 1.66 -3.44; Ga 25: 2.98 2.17 1.49", "about_this_form": ["This form came from a search for H on metal, which usually isn't the lowest at this charge: in r²SCAN a hydroxyl beside a metal–metal bond is often lower.", "The film doesn't go back once this defect is undone, so its changes include a lasting rearrangement."], "nuclei": [{"nucleus": "²H of atom 174", "is": "an H on metal", "neighbours_(and_how_many_O_each_metal_has)": "Zn at 1.60 Å (3 O), Zn at 1.77 Å (4 O); nearest O at 2.74 and 2.78 Å", "C_Q_MHz": {"r²SCAN": 0.054, "LAK": 0.055, "HSE06": 0.055}, "η": {"r²SCAN": 0.66, "LAK": 0.66, "HSE06": 0.69}}, {"nucleus": "¹⁷O of atom 132", "is": "the most changed O within 4 Å", "neighbours_(and_how_many_O_each_metal_has)": "Ga at 1.83 Å (4 O), Ga at 1.87 Å (4 O), In at 2.20 Å (6 O)", "from_the_defect_Å": 3.54, "in_the_perfect_film": "Ga at 1.86 Å (4 O), Ga at 1.92 Å (4 O), In at 2.44 Å (6 O), In at 2.62 Å (5 O)", "moved_from_there_Å": 0.32, "in_the_perfect_film_in_r²SCAN": {"C_Q_MHz": -2.9, "η": 0.5}, "C_Q_MHz": {"r²SCAN": 4.11, "LAK": 3.81, "HSE06": 4.25}, "η": {"r²SCAN": 0.85, "LAK": 0.88, "HSE06": 0.85}}, {"nucleus": "⁶⁷Zn of atom 65", "is": "the nearest metal to an H on metal", "neighbours": "O at 1.93, 1.95 and 2.18 Å; H at 1.60 Å; nearest metal Zn at 2.82 Å", "from_the_defect_Å": 1.6, "in_the_perfect_film": "O at 1.86, 1.95, 1.98 and 2.08 Å; nearest metal Zn at 2.85 Å", "moved_from_there_Å": 0.24, "in_the_perfect_film_in_r²SCAN": {"C_Q_MHz": -23.4, "η": 0.91}, "C_Q_MHz": {"r²SCAN": 29.2, "LAK": 29.8, "HSE06": 30.2}, "η": {"r²SCAN": 0.38, "LAK": 0.38, "HSE06": 0.4}}], "other_atoms_within_4_Å": {"columns": "the atom (and its neighbours), its distance from the defect in Å, C_Q in MHz in the perfect film in r²SCAN, the same here in r²SCAN, LAK and HSE06, and η here in r²SCAN", "rows": ["Zn 61 (4 O and 1 H, was 5 O) 1.77 -23.2 10.5 11.0 11.0 0.32", "In 11 (4 O, was 5 O) 2.56 520 361 355 379 0.48", "O 130 (InGaZn) 2.74 4.18 5.32 5.08 5.46 0.53", "O 113 (InGa2, was InZn2) 2.78 4.60 6.02 5.66 6.22 0.83", "O 125 (In2GaZn) 2.83 -2.09 -1.85 -1.74 -1.95 0.75", "O 73 (Ga2Zn) 2.92 -3.56 3.64 3.43 3.73 0.67", "O 168 (InGa2) 3.03 4.79 4.35 4.06 4.50 0.40", "O 117 (InGaZn) 3.07 4.29 4.14 3.84 4.34 0.26", "Ga 55 (4 O) 3.09 22.5 18.9 19.1 19.6 0.43", "O 128 (InGa2Zn) 3.09 2.62 3.53 3.39 3.63 0.31", "O 137 (InGaZn2) 3.13 2.32 1.91 1.84 2.02 0.69", "O 77 (InGaZn2) 3.28 2.43 2.39 2.22 2.53 0.33", "O 122 (In2Ga) 3.34 5.64 5.86 5.48 6.07 0.70", "Ga 53 (4 O) 3.39 14.1 15.4 15.5 16.1 0.28", "Ga 39 (5 O) 3.58 15.0 16.0 16.0 16.4 0.57", "O 120 (InGaZn2) 3.75 -2.89 -2.99 -2.87 -3.10 0.81", "Zn 63 (5 O) 3.81 19.8 -15.9 -16.1 -16.6 0.87", "Ga 38 (4 O) 3.82 -7.2 -7.9 -7.9 -8.3 0.50", "In 20 (6 O) 3.89 99 -90 -90 -96 0.76", "Ga 25 (4 O) 3.97 -11.2 13.8 13.8 14.1 0.83"]}, "run_times": ["r²SCAN ground state, with core levels and field gradients, in VASP, 2 runs (174 to 175 atoms): 567 to 784 s each on 16 vCPUs (AMD EPYC, Intel Xeon).", "LAK ground state, with core levels and field gradients, in VASP (175 atoms): 854 s on 16 vCPUs (AMD EPYC).", "HSE06 ground state, with core levels and field gradients, in VASP (175 atoms): 3,737 s on 16 vCPUs (Intel Xeon)."]}